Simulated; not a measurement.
{"step": "Ti(N(CH3)2)2* + H* → Ti(N(CH3)2)* + HN(CH3)2*", "face": "C54-TiSi₂(111)", "about": "Part of a network of reactions for the thermal atomic layer deposition of TiSi2 on itself. The slab was cut from the crystal at rev-vdW-DF2's lattice (a = 4.805, b = 8.267, c = 8.541 Å), and is 6.9 Å thick, with its lowest 42% of atoms held and Si outermost. In rev-vdW-DF2 it had the lowest surface energy of 26 endings of 9 low-index faces that aren't polar, each in its smallest cell, at chemical potentials midway between those of the film's equilibria with its two neighbouring solids. In rev-vdW-DF2's tests of this slab with Cl, CO and an adatom, a finer k-mesh than the energies' moved an energy of adsorption by up to 0.01 eV (1.1%), a wider cell (where the site was the same) by 0.006 eV (0.5%), and more held layers by 0.04 eV (3.5%), where the percentages are of those energies' mean size. The film is taken to be this form of the crystal, though it may grow in another, or be amorphous.", "method": "Plane-wave PAW DFT in our DFT code. rev-vdW-DF2 made the structures and vibrations, from starts that learned potentials proposed, and r²SCAN+rVV10, optB88-vdW and RPBE are single points on those structures. optB88-vdW is close kin to rev-vdW-DF2, so their agreement shows little, and RPBE has no dispersion, so it binds large fragments too weakly. A star marks what is adsorbed. Each fragment is alone in its cell on a clean face, where a film that grows is crowded and rough. Energies are electronic, with no zero-point energy unless they say so. The slab is Ti24Si48, with its lowest 30 atoms held, in a cell of 1.36 nm² by 25 Å, with a dipole correction. Its k-mesh is 2×2 shifted for structures and 3×3 for energies, which are extrapolated from a Gaussian smearing of 0.2 eV. Each energy had a search for lower electronic states. rev-vdW-DF2's also tested for a magnet, and the other methods have spin only where it found one. Wavenumbers are with the slab held still, so by the reduced mass the stretch of a bond to one of its atoms is too low, by up to about half where that atom is much the lighter. Reactants and products are each at their lowest found, and apart, from runs that aren't among those timed here. Atoms count as bonded within 1.22 times the sum of their covalent radii plus 0.1 Å, and hollows of different stacking aren't told apart.", "search": "The learned potential PET-MAD began 18 scans and 40 guesses with the bonds half made, and refined the lowest, which it also tried at 24 other places. Another learned potential climbed from 32 copies of the lowest tops. DFT tried 3 of the lowest paths, and a lower one may exist. Moves between sites and conformers are taken to be faster than the step. One calculator jumped between all these structures, which is the likely cause of any warning on its trajectory's energy.", "known_errors": ["Against 15 barriers of small molecules on Ru, Rh, Ir and NiAl, derived from measurements (three are those of functionals that match molecular beams, one of them RPBE), the mean absolute error was 0.41 eV (46% of the mean size) in rev-vdW-DF2, 0.50 (55%) in r²SCAN+rVV10, 0.35 (39%) in optB88-vdW and 0.16 (18%) in RPBE. On average rev-vdW-DF2 put the 7 from the gas 0.56 eV (77%) too low, the 5 splittings on the surface 0.29 eV (31%) too low and the 3 recombinations 0.28 eV (22%) too high. In rev-vdW-DF2, 29 differences between them of over 0.2 eV (0.87 on average) were 58% off, and 86% had the right sign. So rev-vdW-DF2 missed our pass mark (0.2 eV and 25%, with differences under 50% off and 85% right in sign). RPBE met it. Trends between faces are barely tested. No measured case had a halogen, a precursor or a large ligand, or was on Mo or a silicide.", "In all 26 whole reactions that were checked against tabulated enthalpies (of metal halides, carbonyls and RuO₄), all four methods put the way from the gaseous precursor to the film too far uphill, by a mean 1.6 to 1.9 eV a molecule (47% to 57% of the mean size). Their spread doesn't show this error, and how it's shared among the steps is unknown.", "A random 162 steps were searched again on PET-MAD alone, about three times as hard and from another seed. In rev-vdW-DF2 its top was over 0.1 eV lower (about 14% of a typical barrier) in 24, and that much higher in 11. Only 10 of the lower ones were converged saddles that lead to the products, and those were at most 0.5 eV lower.", "As a test of the program alone, VASP made r²SCAN+rVV10 single points on the same structures for 1099 steps of smaller fragments without spin. Its barriers differed from our DFT code's by a mean 0.004 eV (0.6% of their mean size), and by at most 0.03."], "outcome": "The top is a saddle that was converged on DFT's forces, with a negative curvature along its mode. DFT relaxations from its two sides gave the structures before and after it. Those could stop at 0.05 eV/Å, so either may be a shelf and no true minimum. It's the highest point of a path of several stages, not all of which DFT followed.", "top_above_the_reactants_eV": {"r²SCAN+rVV10": 1.07, "optB88-vdW": 1.09, "RPBE": 1.03}, "reaction_energy_eV": {"rev-vdW-DF2": 0.17, "r²SCAN+rVV10": 0.14, "optB88-vdW": 0.21, "RPBE": -0.23, "range": "0.44 eV, 235% of their mean size (0.07 eV without RPBE)", "signs": "differ, but only by RPBE's"}, "rates": {"about": "By transition-state theory, at kT/h over the highest in free energy of the top and the two sides, with no tunnelling, diffusion or count of equivalent paths. Where two fragments meet, a constant is per site, and is to be multiplied by both coverages. The adsorbate's atoms vibrate harmonically on a rigid slab, with imaginary modes and those under 50 cm⁻¹ raised to that, which understates the entropy of what is loosely bound.", "°C": [200, 300, 400], "forward": {"rev-vdW-DF2_zero_point_change_to_the_top_eV": -0.07, "rev-vdW-DF2_prefactor_over_the_top_at_300_°C_per_s": "5.1e+13", "log10_rate_constant_per_s": {"rev-vdW-DF2": [3.2, 5.1, 6.5], "r²SCAN+rVV10": [3.0, 4.9, 6.3], "optB88-vdW": [2.7, 4.7, 6.1], "RPBE": [3.4, 5.3, 6.6], "range": [0.7, 0.6, 0.5], "range_without_RPBE": [0.5, 0.4, 0.4]}}, "backward": {"rev-vdW-DF2_zero_point_change_to_the_top_eV": -0.21, "rev-vdW-DF2_prefactor_over_the_top_at_300_°C_per_s": "5.6e+11", "log10_rate_constant_per_s": {"rev-vdW-DF2": [4.6, 5.9, 6.8], "r²SCAN+rVV10": [4.0, 5.4, 6.4], "optB88-vdW": [4.5, 5.8, 6.8], "RPBE": [0.5, 2.5, 3.9], "range": [4.1, 3.4, 2.9], "range_without_RPBE": [0.6, 0.5, 0.4]}}}, "in_rev-vdW-DF2": {"apart": {"Ti(N(CH3)2)2*": "Ti to 4 Si and 2 Ti; N to 1 Si (×2)", "H*": "H to 1 Si and 1 Ti", "Ti(N(CH3)2)*": "Ti to 4 Si and 2 Ti", "HN(CH3)2*": "N to 1 Si"}, "along_the_path": {"before": {"eV_against_the_top_on_the_structures_mesh": -0.68, "parting_Ti1–N15_Å": 1.92, "forming_N15–H20_Å": 2.54, "bonded": "Ti to 4 Si and 2 Ti; N to 1 Si; H to 1 Ti"}, "top": {"eV_against_the_top_on_the_structures_mesh": 0.0, "parting_Ti1–N15_Å": 2.04, "forming_N15–H20_Å": 1.5, "bonded": "Ti to 4 Si and 2 Ti; N to 1 Si"}, "after": {"eV_against_the_top_on_the_structures_mesh": -0.95, "parting_Ti1–N15_Å": 2.29, "forming_N15–H20_Å": 1.03, "bonded": "Ti to 4 Si and 2 Ti; N to 1 Si"}}, "at_the_top": {"bonds_to_the_slab_Å": {"Ti1–Si(s)": [2.58, 2.71, 2.75, 2.79], "Ti1–Ti(s)": [2.76, 3.23], "N6–Si(s)": [1.86]}, "own_bonds_Å": {"Ti1–N6": 2.23, "C2–N6": 1.48, "N6–C7": 1.48, "Ti1–N15": 2.04, "C11–N15": 1.46, "N15–C16": 1.45, "Ti1–H20": 1.91}, "bader_charge_e": 0.16, "bader_charges_e": {"Ti1": 1.34, "C2": 0.3, "N6": -1.39, "C7": 0.3, "C11": 0.31, "N15": -1.05, "C16": 0.34}, "work_function_eV": {"clean": 4.68, "with_it": 3.62}, "d_band_centre_of_the_bonded_atoms_when_clean_eV": 1.08, "largest_move_of_a_slab_atom_Å": 0.22, "wavenumbers_cm-1": "1173i 47 68 78 80 117 124 132 147 181 190 204 215 223 232 275 280 303 359 389 488 505 727 891 905 1015 1027 1058 1070 1097 1106 1124 1143 1203 1215 1379 1381 1387 1403 1405 1412 1420 1425 1430 1432 1437 1446 1450 2854 2856 2890 2896 2924 2928 2950 2958 2966 2991 3006 3011", "structure_Å": "Ti1 0.00 0.00 0.83; C2 -1.14 2.17 2.78; H3 -0.47 2.83 2.22; H4 -1.99 2.76 3.17; H5 -0.58 1.74 3.63; N6 -1.63 1.08 1.91; C7 -2.57 0.23 2.66; H8 -2.07 -0.22 3.53; H9 -2.95 -0.58 2.01; H10 -3.44 0.82 3.01; C11 0.64 -1.46 3.29; H12 1.40 -2.26 3.31; H13 0.42 -1.16 4.33; H14 -0.28 -1.89 2.85; N15 1.10 -0.31 2.52; C16 2.28 0.32 3.10; H17 2.04 0.68 4.11; H18 3.12 -0.40 3.17; H19 2.60 1.17 2.48; H20 1.59 -0.96 1.25; Ti(s) -0.38 0.18 -1.89; Ti(s) 2.60 -0.56 -1.00; Si(s) -1.27 -2.04 -0.57; Si(s) 1.45 1.71 -0.44; Si(s) 1.09 -2.38 0.01; Si(s) -2.10 1.59 0.18"}}, "run_times": ["a search for a fragment's poses with the learned potential PET-MAD (91 atoms): 650 s on 16 vCPUs (AMD EPYC).", "a search for a step's saddles with the learned potential PET-MAD (92 atoms): 2,125 s on 16 vCPUs (AMD EPYC).", "rev-vdW-DF2 search for a saddle and its ends in our DFT code, with the learned potential PET-MAD choosing the steps, 2 runs (92 atoms): 811 to 5,535 s each on 16 vCPUs (AMD EPYC).", "rev-vdW-DF2 relaxation of a slab in our DFT code (72 atoms): 25 s on 16 vCPUs (AMD EPYC).", "rev-vdW-DF2 single point on a slab in our DFT code, with a search for lower electronic states, 3 runs (72 to 92 atoms): 14 to 371 s each on 16 vCPUs (AMD EPYC).", "r²SCAN+rVV10 single point on a slab in our DFT code, with a search for lower electronic states, 2 runs (72 to 92 atoms): 85 to 204 s each on 16 vCPUs (AMD EPYC).", "optB88-vdW single point on a slab in our DFT code, with a search for lower electronic states, 2 runs (72 to 92 atoms): 27 to 64 s each on 16 vCPUs (AMD EPYC).", "RPBE single point on a slab in our DFT code, with a search for lower electronic states, 2 runs (72 to 92 atoms): 19 to 46 s each on 16 vCPUs (AMD EPYC).", "searches for saddles and their ends with a learned potential, and not DFT (92 atoms): 22 s on one shared H100.", "rev-vdW-DF2 force constants of an adsorbate by finite differences in our DFT code, 4 runs (92 atoms): 444 to 521 s each on 16 vCPUs (AMD EPYC)."]}